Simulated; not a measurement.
{"title": "S in place of Si, by its depth in Si(001)-2×1, strained by +1.5% in its plane", "sort": "surface segregation", "process": "epitaxy on Si from the vapour, or its doping, pretreatment or contamination", "equation": "S (deep) + Si (shallow) → S (shallow) + Si (deep)", "surface": "Si(001)-2×1, strained by +1.5% in its plane: rows of dimers, eight to a cell. It is clean.", "series": [{"series": "surface segregation, as the dopant changes (crystal: Si; face: (001)-2×1; cover: none; strain: strained by +1.5% in its plane)", "what_changes": "the dopant", "here": "S"}, {"series": "surface segregation, as the strain changes (dopant: S; crystal: Si; face: (001)-2×1; cover: none)", "what_changes": "the strain", "here": "strained by +1.5% in its plane"}, {"series": "surface segregation, as the cover changes (dopant: S; crystal: Si; face: (001)-2×1; strain: strained by +1.5% in its plane)", "what_changes": "the cover", "here": "none"}], "method": {"slab": "The slab has 14 atomic layers, and was built, before its strain, at the bulk's r²SCAN+rVV10 lattice constants. Its lowest two layers are held, as is the underside's ending of H. The top's reconstruction and cover were chosen, and weren't tested against others. The dopant was relaxed from the lattice's sites, and from those with four neighbours in the lattice also with one bond stretched. No other form, such as an interstitial, was searched for. For this record DFT relaxed all but the 64 held atoms of the slab's 256 (Si₂₂₃H₃₂S), in a periodic cell of 15.61 by 15.61 Å at 90° (2.44 nm²) that is 30 Å high.", "dft": "Plane-wave PAW DFT in our DFT code, with a cutoff of 510 eV (around which the plane waves fade out), the single k-point (0.25, 0.25), Gaussian smearing of 0.02 eV and a dipole correction. Structures were converged on r²SCAN+rVV10's own forces, to 0.03 eV/Å unless a doubt says otherwise, by our optimiser, in which a learned potential only chooses the next point. Each energy is then a single point with a search for lower electronic states, magnetic ones included. The values in HSE06-D3(BJ), rev-vdW-DF2 and RPBE are such single points on r²SCAN+rVV10's structures, and not those methods' own minima or saddles. RPBE has no dispersion term, so can put a state that dispersion binds, as it does a large adsorbed molecule, far too high.", "search": "Each slab was relaxed by DFT from the built lattice, with no search for rebuilt forms, so a lower form may exist."}, "known_errors": ["This sort of step missed our check against measurements. Against 6 measured segregation enthalpies on Si(001) and Ge(001), r²SCAN+rVV10 was off by 0.29 eV on average (53% of their mean size), and too low in 4. On the same structures the error was 0.30 eV (53%) in HSE06-D3(BJ), 0.26 eV (47%) in rev-vdW-DF2, 0.28 eV (51%) in RPBE. Of 9 differences over 0.3 eV between those cases, r²SCAN+rVV10 had the right sign in 8, and was off by 0.39 eV (72%) on average. The references are all one laboratory's, from growth that may not have reached equilibrium, and no compound was checked.", "On our structures, mostly of non-metals, VASP's single points repeated 133 of r²SCAN+rVV10's barriers to 0.008 eV on average (1% of their mean size), and 159 reaction energies to 0.012 eV (1%). A finer k-mesh moved such values by under 0.01 eV on average (under 1%), and by 0.17 eV at most.", "Segregation energies can depend more on the k-mesh than that average, where the dopant gives a carrier. A dopant can also give its carrier to the surface's own states, and its energy then needn't have levelled off by the deep reference's layer.", "Energies are electronic ones, extrapolated to no smearing, with no zero-point, thermal or entropy terms and no spin–orbit coupling. They hold for this slab and coverage, and the slab's size wasn't varied for this case."], "doubts": ["Some of these results are doubtful; see the notes after them."], "values": [{"quantity": "segregation energy to the top atomic layer", "definition": "The neutral slab's energy with the S atom there, less that with it in the ninth atomic layer, so it's negative where the shallower site is favoured. There is one S atom to 244 Å² of the face, so neither state is the dilute bulk's.", "eV": {"r²SCAN+rVV10": -2.98, "HSE06-D3(BJ)": -3.18, "rev-vdW-DF2": -2.75, "RPBE": -2.83}, "agreement": "The slab's 3 methods with dispersion agree on the sign, and span 0.43 eV, or 14% of r²SCAN+rVV10's value. RPBE, without dispersion, has the same sign as r²SCAN+rVV10."}, {"quantity": "segregation energy to the second atomic layer", "definition": "As for the value before, at this site.", "eV": {"r²SCAN+rVV10": -1.12, "HSE06-D3(BJ)": -1.26, "rev-vdW-DF2": -1.07, "RPBE": -1.12}, "agreement": "The slab's 3 methods with dispersion agree on the sign, and span 0.19 eV, or 17% of r²SCAN+rVV10's value. RPBE, without dispersion, has the same sign as r²SCAN+rVV10."}, {"quantity": "segregation energy to the third atomic layer (between the dimer rows)", "definition": "As for the value before, at this site.", "eV": {"r²SCAN+rVV10": -0.23, "HSE06-D3(BJ)": -0.32, "rev-vdW-DF2": -0.15, "RPBE": -0.24}, "agreement": "The slab's 3 methods with dispersion agree on the sign, and span 0.17 eV, or 74% of r²SCAN+rVV10's value. RPBE, without dispersion, has the same sign as r²SCAN+rVV10."}, {"quantity": "segregation energy to the third atomic layer (under a dimer row)", "definition": "As for the value before, at this site.", "eV": {"r²SCAN+rVV10": -1.18, "HSE06-D3(BJ)": -1.29, "rev-vdW-DF2": -1.1, "RPBE": -1.09}, "agreement": "The slab's 3 methods with dispersion agree on the sign, and span 0.19 eV, or 16% of r²SCAN+rVV10's value. RPBE, without dispersion, has the same sign as r²SCAN+rVV10."}, {"quantity": "segregation energy to the fourth atomic layer (between the dimer rows)", "definition": "As for the value before, at this site.", "eV": {"r²SCAN+rVV10": -0.28, "HSE06-D3(BJ)": -0.28, "rev-vdW-DF2": -0.24, "RPBE": -0.26}, "agreement": "The slab's 3 methods with dispersion agree on the sign, and span 0.04 eV, or 14% of r²SCAN+rVV10's value. RPBE, without dispersion, has the same sign as r²SCAN+rVV10."}, {"quantity": "segregation energy to the fourth atomic layer (under a dimer row)", "definition": "As for the value before, at this site.", "eV": {"r²SCAN+rVV10": -2.03, "HSE06-D3(BJ)": -1.73, "rev-vdW-DF2": -1.54, "RPBE": -1.69}, "agreement": "The slab's 3 methods with dispersion agree on the sign, and span 0.49 eV, or 24% of r²SCAN+rVV10's value. RPBE, without dispersion, has the same sign as r²SCAN+rVV10."}, {"quantity": "segregation energy to the sixth atomic layer", "definition": "As for the value before, at this site.", "eV": {"r²SCAN+rVV10": -0.21, "HSE06-D3(BJ)": -0.21, "rev-vdW-DF2": -0.17, "RPBE": -0.18}, "agreement": "The slab's 3 methods with dispersion agree on the sign, and span 0.04 eV, or 19% of r²SCAN+rVV10's value. RPBE, without dispersion, has the same sign as r²SCAN+rVV10."}], "notes": ["HSE06-D3(BJ)'s values are less sure, since the program warned of the state “S in the top atomic layer”, the state “S in the second atomic layer”, the state “S in the third atomic layer (between the dimer rows)”, the state “S in the third atomic layer (under a dimer row)”, the state “S in the fourth atomic layer (between the dimer rows)”, the state “S in the fourth atomic layer (under a dimer row)”, the state “S in the sixth atomic layer” and the state “S in the ninth atomic layer” (dispersion reference change, gap may close).", "rev-vdW-DF2's values are less sure, since the program warned of the state “S in the fourth atomic layer (between the dimer rows)” (unconfirmed state).", "RPBE's values are less sure, since the program warned of the state “S in the third atomic layer (between the dimer rows)” and the state “S in the fourth atomic layer (between the dimer rows)” (unconfirmed state)."], "states": {"about": "All of these are r²SCAN+rVV10's, unless a key names another method. An atom's number is its place in the cell, and a bonded neighbour is any atom within about 1.3 times the sum of the covalent radii, which at a saddle can be a mere contact. Bader's charges are left out where their basins were doubtful, and on a slab with covalent bonds between like atoms, where their signs can mislead. Löwdin's are on another scale, and are too positive by the electrons that their orbitals miss, as their mean shows. Atoms' moments are Hirshfeld's. A slab's gap and edges are those of the whole thin slab at its k-points, surface states and underside included, so they aren't the material's own. Those points omit Γ, so they can overstate even the slab's gap, and serve only to compare states. The dipole is the whole cell's, and is positive where its positive end is on top.", "each": [{"state": "S in the top atomic layer", "formula": "Si₂₂₃H₃₂S", "forms_relaxed_by_dft": 2, "bonded_neighbours_Å": {"S11": "Si27 2.32, Si23 2.32, Si12 2.43"}, "loewdin_charges_e": {"S11": -0.14, "mean of all atoms": 0.04}, "gap_eV": {"r²SCAN+rVV10": 0.47, "HSE06-D3(BJ)": 0.85}, "band_edges_from_the_vacuum_eV": {"r²SCAN+rVV10": {"highest_filled": -5.31, "lowest_empty": -4.84}, "HSE06-D3(BJ)": {"highest_filled": -5.48, "lowest_empty": -4.63}}, "dipole_e_Å": -0.38, "positions_Å": "S11 8.45 7.80 24.16; Si12 10.84 7.80 24.57; Si23 7.97 5.84 23.02; Si27 7.97 9.76 23.02"}, {"state": "S in the second atomic layer", "formula": "Si₂₂₃H₃₂S", "forms_relaxed_by_dft": 5, "bonded_neighbours_Å": {"S23": "Si39 2.34, Si11 2.36, Si38 2.43, Si7 2.56"}, "loewdin_charges_e": {"S23": -0.04, "mean of all atoms": 0.04}, "gap_eV": {"r²SCAN+rVV10": 0.25, "HSE06-D3(BJ)": 0.44}, "band_edges_from_the_vacuum_eV": {"r²SCAN+rVV10": {"highest_filled": -5.11, "lowest_empty": -4.87}, "HSE06-D3(BJ)": {"highest_filled": -5.12, "lowest_empty": -4.68}}, "dipole_e_Å": -0.44, "positions_Å": "Si7 8.48 3.89 24.51; Si11 8.93 7.95 23.30; S23 7.95 5.84 22.93; Si38 5.81 5.87 21.78; Si39 9.85 5.76 21.57"}, {"state": "S in the third atomic layer (between the dimer rows)", "formula": "Si₂₂₃H₃₂S", "forms_relaxed_by_dft": 3, "bonded_neighbours_Å": {"S38": "Si22 2.36, Si58 2.36, Si54 2.38"}, "loewdin_charges_e": {"S38": -0.09, "mean of all atoms": 0.04}, "moments_muB": {"cell": 0.0, "Si23": 0.26, "Si8": 0.23, "Si9": -0.16, "Si6": -0.15}, "gap_eV": {"r²SCAN+rVV10": 0.2, "HSE06-D3(BJ)": 0.33}, "band_edges_from_the_vacuum_eV": {"r²SCAN+rVV10": {"highest_filled": -5.0, "lowest_empty": -4.81}, "HSE06-D3(BJ)": {"highest_filled": -4.95, "lowest_empty": -4.62}}, "dipole_e_Å": -0.51, "positions_Å": "Si22 3.67 5.97 22.98; S38 5.69 5.87 21.76; Si54 5.80 3.89 20.46; Si58 5.81 7.83 20.44"}, {"state": "S in the third atomic layer (under a dimer row)", "formula": "Si₂₂₃H₃₂S", "forms_relaxed_by_dft": 3, "bonded_neighbours_Å": {"S39": "Si59 2.31, Si55 2.32, Si23 2.42, Si24 2.43"}, "loewdin_charges_e": {"S39": 0.01, "mean of all atoms": 0.04}, "gap_eV": {"r²SCAN+rVV10": 0.2, "HSE06-D3(BJ)": 0.34}, "band_edges_from_the_vacuum_eV": {"r²SCAN+rVV10": {"highest_filled": -5.03, "lowest_empty": -4.83}, "HSE06-D3(BJ)": {"highest_filled": -5.0, "lowest_empty": -4.66}}, "dipole_e_Å": -0.46, "positions_Å": "Si23 7.97 5.94 23.02; Si24 11.54 5.77 23.02; S39 9.75 5.85 21.39; Si55 9.74 3.82 20.27; Si59 9.77 7.88 20.27"}, {"state": "S in the fourth atomic layer (between the dimer rows)", "formula": "Si₂₂₃H₃₂S", "forms_relaxed_by_dft": 3, "bonded_neighbours_Å": {"S58": "Si75 2.44, Si74 2.46, Si42 2.52, Si38 2.52"}, "loewdin_charges_e": {"S58": -0.07, "mean of all atoms": 0.04}, "moments_muB": {"cell": 0.0, "Si11": 0.18, "Si8": 0.16, "Si16": 0.16, "Si6": -0.16}, "gap_eV": {"r²SCAN+rVV10": 0.27, "HSE06-D3(BJ)": 0.39}, "band_edges_from_the_vacuum_eV": {"r²SCAN+rVV10": {"highest_filled": -5.08, "lowest_empty": -4.81}, "HSE06-D3(BJ)": {"highest_filled": -5.05, "lowest_empty": -4.65}}, "dipole_e_Å": -0.69, "positions_Å": "Si38 5.84 5.76 21.94; Si42 5.84 9.84 21.94; S58 5.86 7.80 20.46; Si74 3.90 7.80 18.97; Si75 7.82 7.80 19.00"}, {"state": "S in the fourth atomic layer (under a dimer row)", "formula": "Si₂₂₃H₃₂S", "forms_relaxed_by_dft": 3, "bonded_neighbours_Å": {"S59": "Si75 2.23, Si76 2.23"}, "loewdin_charges_e": {"S59": -0.28, "mean of all atoms": 0.04}, "moments_muB": {"cell": 0.0, "Si11": 0.45, "Si6": -0.15, "Si9": -0.14, "Si1": -0.14}, "gap_eV": {"r²SCAN+rVV10": 0.17, "HSE06-D3(BJ)": 0.28}, "band_edges_from_the_vacuum_eV": {"r²SCAN+rVV10": {"highest_filled": -4.85, "lowest_empty": -4.68}, "HSE06-D3(BJ)": {"highest_filled": -4.79, "lowest_empty": -4.5}}, "dipole_e_Å": -0.39, "positions_Å": "S59 9.76 7.80 20.22; Si75 7.87 7.80 19.05; Si76 11.66 7.80 19.05"}, {"state": "S in the sixth atomic layer", "formula": "Si₂₂₃H₃₂S", "forms_relaxed_by_dft": 3, "bonded_neighbours_Å": {"S87": "Si102 2.38, Si75 2.44, Si103 2.45, Si71 2.53"}, "loewdin_charges_e": {"S87": -0.05, "mean of all atoms": 0.04}, "moments_muB": {"cell": 0.0, "Si1": 0.15, "Si3": -0.15, "Si8": -0.14, "Si11": -0.14}, "gap_eV": {"r²SCAN+rVV10": 0.12, "HSE06-D3(BJ)": 0.21}, "band_edges_from_the_vacuum_eV": {"r²SCAN+rVV10": {"highest_filled": -5.05, "lowest_empty": -4.94}, "HSE06-D3(BJ)": {"highest_filled": -5.01, "lowest_empty": -4.8}}, "dipole_e_Å": -1.02, "positions_Å": "Si71 7.75 3.80 19.13; Si75 7.78 7.87 19.09; S87 7.75 5.87 17.67; Si102 5.81 5.86 16.30; Si103 9.81 5.86 16.35"}, {"state": "S in the ninth atomic layer", "formula": "Si₂₂₃H₃₂S", "forms_relaxed_by_dft": 3, "bonded_neighbours_Å": {"S139": "Si122 2.41, Si151 2.44, Si155 2.44, Si123 2.59"}, "loewdin_charges_e": {"S139": -0.09, "mean of all atoms": 0.04}, "moments_muB": {"cell": 0.0, "Si123": -0.14}, "gap_eV": {"r²SCAN+rVV10": 0.13, "HSE06-D3(BJ)": 0.16}, "band_edges_from_the_vacuum_eV": {"r²SCAN+rVV10": {"highest_filled": -5.0, "lowest_empty": -4.87}, "HSE06-D3(BJ)": {"highest_filled": -4.89, "lowest_empty": -4.73}}, "dipole_e_Å": -1.02, "positions_Å": "Si122 5.80 7.80 15.01; Si123 9.90 7.80 15.14; S139 7.79 7.80 13.64; Si151 7.79 5.78 12.29; Si155 7.79 9.83 12.29"}]}, "notes_on_the_results": {"doubts": ["As DFT relaxed the state “S in the fourth atomic layer (under a dimer row)”, Si7–Si39 and Si15–Si43 formed, and Si39–S59 and Si43–S59 parted.", "The slab is bonded otherwise in the state “S in the second atomic layer” than in “S in the ninth atomic layer” (Si11–Si43 formed), so the energy between them includes that rebuilding.", "The slab is bonded otherwise in the state “S in the third atomic layer (between the dimer rows)” than in “S in the ninth atomic layer” (Si23–S38 parted), so the energy between them includes that rebuilding.", "The slab is bonded otherwise in the state “S in the fourth atomic layer (under a dimer row)” than in “S in the ninth atomic layer” (Si8–Si39 and Si16–Si43 formed, and Si39–S59 and Si43–S59 parted), so the energy between them includes that rebuilding.", "In the deep reference the dopant's carrier lies mostly on atoms of the surface. So that is no neutral dopant in the bulk, and each value depends on the reference's depth, through the two charges' attraction.", "In the deep reference the dopant's electrons are spread out, while with the dopant in a shallower site they're trapped on one or two other atoms. That value includes this trapping, which a hybrid tends to favour.", "The program warned of the electronic state or energy of the state “S in the third atomic layer (between the dimer rows)” (unconfirmed state).", "The program warned of the electronic state or energy of the state “S in the fourth atomic layer (between the dimer rows)” (unconfirmed state).", "The program warned of the electronic state or energy of the state “S in the ninth atomic layer” (unconfirmed state)."]}, "run_times": ["r²SCAN+rVV10 relaxation in our DFT code, with the learned potential PET-MAD choosing the steps, 40 runs (256 atoms): 144 to 1,349 s each on 16 vCPUs (AMD EPYC, Intel Xeon).", "r²SCAN+rVV10 single point in our DFT code, with a search for lower electronic states, 40 runs (256 atoms): 517 to 5,071 s each on 16 vCPUs (AMD EPYC, AMD EPYC 9755, Intel Xeon, Intel Xeon 6975P-C).", "rev-vdW-DF2 single point in our DFT code, with a search for lower electronic states, 8 runs (256 atoms): 167 to 1,588 s each on 16 vCPUs (AMD EPYC, Intel Xeon).", "RPBE single point in our DFT code, with a search for lower electronic states, 8 runs (256 atoms): 285 to 2,092 s each on 16 vCPUs (Intel Xeon).", "HSE06-D3(BJ) single point in our DFT code, with a search for lower electronic states, 8 runs (256 atoms): 35 to 45 s each on one H100."]}